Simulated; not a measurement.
{"formula": "SrPd2Zn5", "space_group": "Immm", "property": "electric field gradients and quadrupole couplings", "method": {"name": "r²SCAN", "program": "our DFT code", "known_error": "In our tests on 74 crystals, 83 quadrupole couplings of various elements lay typically 10% from the measured ones, and within 25% four times in five, though small ones can be far off."}, "notes": ["The gradients are for atoms at rest. Vzz is the tensor's principal value of largest size. A coupling is the size of eQVzz/h, for the isotope's tabulated quadrupole moment Q (Stone, IAEA, INDC(NDS)-0833, 2021). A site's number counts its element's sites in the structure's order.", "The gradient at Pd is what is left of large parts that cancel. In our repeats of gradients over 0.3 × 10²¹ V/m² that passed our other checks, our DFT code's and VASP's sizes differed by over a quarter at 3 of 36 sites of Pd and 12 of 55 of Pt."], "caution": "Some of these results are doubtful; see the notes after them.", "structure": {"cell": {"a": 4.071, "b": 7.297, "c": 9.899}, "sites": [["Sr", "2a", 0, 0, 0], ["Pd", "4j", 0.5, 0, 0.2521], ["Zn", "2d", 0.5, 0, 0.5], ["Zn", "8l", 0, 0.1822, 0.3512]], "relaxed_in": "r²SCAN", "starting_structure": "a calculated one from the Alexandria database"}, "values": {"sites": {"Sr": {"Vzz_1e21_V_per_m2": 5.65, "asymmetry": 0.36, "isotope": "87Sr", "quadrupole_coupling_size_MHz": 41.7, "highest_NQR_line_MHz": 6.87}, "Pd": {"Vzz_1e21_V_per_m2": 2.05, "asymmetry": 0.32, "isotope": "105Pd", "quadrupole_coupling_size_MHz": 32.7, "highest_NQR_line_MHz": 9.63}, "Zn1": {"Vzz_1e21_V_per_m2": -7.94, "asymmetry": 0.17, "Vzz_axis": "along c (towards a neighbouring Pd)", "isotope": "67Zn", "quadrupole_coupling_size_MHz": 23.4, "highest_NQR_line_MHz": 6.98}, "Zn2": {"Vzz_1e21_V_per_m2": -3.13, "asymmetry": 0.77, "Vzz_axis": "along b (towards a neighbouring Zn)", "isotope": "67Zn", "quadrupole_coupling_size_MHz": 9.25, "highest_NQR_line_MHz": 2.54}}}, "ground_state": {"method": "r²SCAN", "program": "our DFT code", "energy_above_hull_meV_per_atom": 84, "magnetic_order": "none"}, "notes_on_the_results": {"notes": ["At Sr and Pd, a coarser mesh of k-points may change the gradient by up to a quarter, or by 0.04 × 10²¹ V/m² where it is small."]}, "run_times": {"this_property": ["Our DFT code, r²SCAN single point with electric field gradients, 2 runs (8 atoms): 14 s (1,536 k-points) and 21 s (2,880 k-points) on 16 vCPUs (AMD EPYC)."]}}